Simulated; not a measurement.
{"formula": "Sr3Ca3Au4", "space_group": "Amm2", "property": "relaxed structure and formation energy", "method": {"name": "r²SCAN", "program": "dft", "known_error": "On alloys and other crystals with few anions or none in our tests, it missed measured formation enthalpies by 0.05 eV per atom and volumes by 1.5% on average. Its competing phases and elements may have used any of our builds. Put on one zero, their energies agreed within 0.13 meV per atom in nine of ten, but about one magnetic run in fifty ended in another state."}, "notes": ["A learned potential took the relaxation's first steps, and DFT finished it. No distortion of lower symmetry was looked for, except any that an order of spins or orbitals brings, so the crystal may be unstable against one.", "The values with spin–orbit coupling rest on a further run, with no atom moved. All the others leave it out.", "The hull is built from a list of measured and predicted phases of these elements, in the same method. Most of those were relaxed by a learned potential and then loosely by DFT, which in a few left the potential's cell as it was.", "In our tests the cohesive energies of 22 transition metals missed by 0.4 eV per atom on average, and a compound carries its elements' errors in proportion.", "The states at the Fermi level are averaged over about 0.1 eV.", "A label such as Sr1 counts that element's sites, in the structure's order.", "The formation energy is relative to fcc Sr (ferromagnetic in r²SCAN, unlike the real metal; the moments lower that metal by about 8 meV per Sr atom), fcc Ca and fcc Au.", "Our list of phases has no other structure of this formula, so none was compared."], "values": {"formation_energy_eV_per_atom": -0.704, "energy_above_hull_meV_per_atom": 23, "cohesive_energy_eV_per_atom": 3.24, "band_gap_eV": 0.0, "states_at_fermi_level_per_eV_per_atom": 0.7, "unenhanced_sommerfeld_coefficient_mJ_per_K2_per_mol_of_atoms": 1.64, "density_g_per_cm3": 6.54, "volume_Å3_per_atom": 29.72, "magnetic_order": "none", "formation_energy_with_spin_orbit_eV_per_atom": -0.709, "band_gap_with_spin_orbit_eV": 0.0, "states_at_fermi_level_with_spin_orbit_per_eV_per_atom": 0.66, "dimensions_of_bonding": 3, "is_polar": true, "nearest_neighbours_Å": {"Au–Au": 2.98, "Ca–Au": 3.11, "Sr–Au": 3.26}, "neighbours": {"Sr1": "6 Au (2 at 3.26 and 4 at 3.29 Å) and 5 Ca (1 at 3.76 and 4 at 3.82 Å)", "Sr2": "6 Au (2 at 3.27, 2 at 3.31 and 2 at 3.35 Å), 1 Sr at 3.77 Å and 4 Ca (2 at 3.78 and 2 at 3.79 Å)", "Ca1": "6 Au (2 at 3.15 and 4 at 3.25 Å), 4 Ca at 3.74 Å and 1 Sr at 3.76 Å", "Ca2": "4 Au at 3.11 to 3.30 Å, 2 Ca at 3.74 Å and 6 Sr (2 at 3.78, 2 at 3.79 and 2 at 3.82 Å) [distorted cuboctahedron]", "Au1": "2 Ca at 3.20 Å, 1 Au at 3.21 Å and 6 Sr (2 at 3.26 and 4 at 3.31 Å)", "Au2": "4 Ca (2 at 3.11 and 2 at 3.15 Å), 1 Au at 3.21 Å and 4 Sr at 3.35 Å", "Au3": "1 Au at 2.98 Å, 4 Ca (1 at 3.13, 2 at 3.25 and 1 at 3.30 Å) and 4 Sr (2 at 3.27 and 2 at 3.29 Å)"}, "lowest_mixture_of_other_formulas": [{"formula": "Sr2Ca3Au4", "space_group": "P2_1/c", "share_of_atoms": 0.63, "formation_energy_eV_per_atom": -0.801, "structure_is_from": "Alexandria"}, {"formula": "SrCaAu", "space_group": "Pbca", "share_of_atoms": 0.27, "formation_energy_eV_per_atom": -0.623, "structure_is_from": "Alexandria"}, {"formula": "Sr7Au3", "space_group": "Pnma", "share_of_atoms": 0.1, "formation_energy_eV_per_atom": -0.539, "structure_is_by_analogy": true}], "energy_above_that_mixture_meV_per_atom": 23}, "structure": {"cell": {"a": 4.45, "b": 11.527, "c": 11.587}, "sites": [["Sr", "2a", 0, 0, 0], ["Sr", "4d", 0, 0.1635, 0.3409], ["Ca", "2a", 0, 0, 0.6755], ["Ca", "4e", 0.5, 0.2467, 0.5915], ["Au", "2b", 0.5, 0, 0.2054], ["Au", "2b", 0.5, 0, 0.4827], ["Au", "4e", 0.5, 0.1292, 0.835]], "relaxed_in": "r²SCAN", "before_relaxation": {"source": "a calculated one from the Alexandria database", "space_group": "Amm2", "cell": {"a": 4.48, "b": 11.611, "c": 11.635}, "sites": [["Sr", "2a", 0, 0, 0], ["Sr", "4d", 0, 0.1638, 0.3405], ["Ca", "2a", 0, 0, 0.6751], ["Ca", "4e", 0.5, 0.2472, 0.5907], ["Au", "2b", 0.5, 0, 0.2042], ["Au", "2b", 0.5, 0, 0.4834], ["Au", "4e", 0.5, 0.1308, 0.8343]]}}, "notes_on_the_results": {"notes": ["The Sr₇Au₃ in the mixture lies 2 meV per atom below a measured form, which is in space group P6_3mc (COD 1510514).", "The relaxed crystal is itself among the listed phases, one from Alexandria.", "No lower state came from starting with parallel spins."]}, "run_times": {"relaxation_and_ground_state": ["The learned potential PET-MAD, first guess at the structure, which DFT may not use (10 atoms): 17 s on 4 vCPUs (AMD EPYC).", "r²SCAN single point, 5 runs (10 atoms): from 17 s (108 k-points, light settings) to 46 s (108 k-points, spin-polarised, light settings) on 4 vCPUs (AMD EPYC), summing to 2.8 min.", "r²SCAN relaxation (10 atoms, 168 k-points, 4 steps): 21 s on 16 vCPUs (AMD EPYC).", "r²SCAN single point with band energies (10 atoms, 168 k-points, bands at 118 k-points): 21 s on 16 vCPUs (AMD EPYC).", "r²SCAN single point with density of states (10 atoms, 64 k-points, 512-point k-mesh for the density of states): 13 s on 16 vCPUs (AMD EPYC).", "r²SCAN+SOC single point with density of states (10 atoms, 64 k-points, 512-point k-mesh for the density of states): 50 s on 16 vCPUs (AMD EPYC).", "Together these used 40 vCPU-minutes."]}}